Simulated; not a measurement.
{"formula": "Cs2Li2TiTe4", "space_group": "C222", "property": "refractive index and optical absorption", "method": {"name": "r²SCAN+rVV10 by independent particles, moved to HSE06's gap, without excitons, local fields, phonons or spin–orbit coupling", "program": "dft", "known_error": "In our tests on 54 crystals with direct gaps over 1.2 eV, it missed the refractive index measured below the gap by 3% on average, while Abbe numbers were about a quarter too high, and absorption near the edge was often only half the measured."}, "notes": ["If p, d or f levels of Te form a band edge, spin–orbit coupling mixes them, which can brighten a weak or forbidden transition, though not one that parity forbids, and can shrink the spread between polarisations.", "The onsets share the error of HSE06's gap. In our tests on 150 semiconductors to which it gave 1 to 4 eV, HSE06 missed the measured gap by 0.3 eV on average, and was up to about 1 eV too narrow in ionic ones.", "Coordinates of k are in the reciprocal axes of the conventional cell.", "The remaining notes are on the crystal's structure and ground state.", "The gap in r²SCAN+rVV10 is typically 20 to 30% too narrow, by our tests."], "caution": "Some of these results are doubtful; see the notes after them.", "structure": {"cell": {"a": 6.633, "b": 14.724, "c": 6.613}, "sites": [["Cs", "4k", 0.25, 0.25, 0.2655], ["Li", "2a", 0, 0, 0], ["Li", "2c", 0.5, 0, 0.5], ["Ti", "2b", 0, 0.5, 0], ["Te", "8l", 0.2311, 0.4, 0.7706]], "relaxed_in": "r²SCAN+rVV10", "starting_structure": "a calculated one, made by putting other elements into a structure from the Materials Project or the Crystallography Open Database and relaxing it with the learned potential PET-OMat"}, "values": {"refractive_index_at_long_wavelengths": 2.3, "electronic_permittivity": 5.31, "refractive_index_at_589_nm": 2.62, "refractive_index_at_589_nm_by_polarisation": {"along a": 2.69, "along b": 2.6, "along c": 2.58}, "birefringence_at_long_wavelengths": 0.017, "birefringence_at_589_nm": 0.112, "abbe_number": null, "onset_of_direct_absorption_at_1_per_μm_eV": 2.29, "onset_above_band_gap_eV": 0.3, "onset_of_direct_absorption_at_10_per_μm_eV": 2.68, "direct_absorption_at_589_nm_per_μm": 0.045, "efficiency_of_an_ideal_solar_cell_0.5_μm_thick_by_direct_absorption_percent": 14.5}, "ground_state": {"method": "r²SCAN+rVV10", "program": "dft", "energy_above_hull_meV_per_atom": 0, "magnetic_order": "none"}, "notes_on_the_results": {"notes": ["Every transition is moved up by 0.58 eV, which makes the least direct gap 2.10 eV, as in HSE06. The band gap in HSE06 is 1.98 eV, and without phonons nothing is absorbed between the two.", "The transition across r²SCAN+rVV10's least direct gap, at the zone-boundary point k = (0, 0, 0.5), is weak: its Kane energy 2|p|²/m is 0.08 eV, as a mean over polarisations (0.23 along a, 0.00 along b and 0.00 along c). The first transition at that point whose mean Kane energy is 1 eV or more lies 1.91 eV higher.", "Some polarisation reaches 1 per μm at 2.25 eV, and at 2.56 eV all of them do, a spread of 0.31 eV. By axis, it is first reached at 2.25 eV along a, 2.50 eV along b and 2.56 eV along c.", "Up to 9 eV, the mean ε₂, smoothed by 0.1 eV, has peaks of 7.1 at 3.2 eV, 5.1 at 5.5 eV and 5.8 at 7.0 eV.", "Light of 589 nm lies above the direct gap, so the index there is the real part of a complex one, which we haven't tested and which can change fast with the wavelength. The mean index rises by 0.4335 from 656 to 486 nm, for an Abbe number of 3.7, which doesn't count, since the crystal absorbs at or near those wavelengths.", "Sunlight (AM1.5G) offers 14.9 mA/cm² above the band gap of 1.98 eV, of which a film 500 nm thick on a mirror, with no reflection at its front, absorbs 9.4 by direct transitions. With only the radiative loss of a perfect absorber with that gap, a film's efficiency would be 14.5%."]}, "run_times": {"this_property": ["HSE06 single point with band energies (9 atoms, 48 k-points, bands at 4 k-points): 25 s on 16 vCPUs (Intel Xeon).", "r²SCAN+rVV10 single point with independent-particle optics (9 atoms, 75 k-points, 111 bands, k·p interpolation between the k-points): 1.9 min on 4 vCPUs (Intel Xeon).", "r²SCAN+rVV10 single point with independent-particle optics (9 atoms, 75 k-points, 1 k-point for the optics, 24 empty bands): 79 s on 4 vCPUs (Intel Xeon).", "Together these used 20 vCPU-minutes."]}}